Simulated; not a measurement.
{"formula": "Rb2Sr2UO6", "space_group": "C2/m", "property": "spin–orbit splittings at the band edges", "method": {"name": "r²SCAN with spin–orbit coupling", "program": "dft", "known_error": "In our tests on 11 semiconductors with no atom heavier than tellurium, r²SCAN's split-off energies were typically 5% under the measured ones (in Carrier and Wei, arXiv:cond-mat/0403409), while its gaps are usually too narrow, and its spin splittings have had only one test against measurement (Sakano et al., arXiv:1205.3005)."}, "notes": ["The bands, and so the gap, were made self-consistent with spin–orbit coupling, with no atom moved.", "The crystal has an inversion, which with time reversal keeps every level twofold, so no band's spins are split.", "Coordinates of k are in the reciprocal axes of the conventional cell.", "The remaining notes are on the crystal's structure and ground state.", "Where empty 5f levels set the gap, that in r²SCAN can be far narrower than a hybrid functional's, and we haven't tested it against measurement.", "With spin–orbit coupling a gap in r²SCAN is usually too narrow, so it needn't be nearer the real one than the gap without."], "values": {"r²SCAN_gap_without_the_coupling_eV": 2.6, "r²SCAN_gap_with_the_coupling_eV": 2.26, "valence_top_at": "zone-boundary point k = (0, 1, 0)", "conduction_bottom_at": "zone-boundary point k = (0, 1, 0)", "valence_spin_splitting_meV": 0, "valence_spin_splitting_coefficient_α_eV_Å": 0, "conduction_spin_splitting_meV": 0, "conduction_spin_splitting_coefficient_α_eV_Å": 0}, "structure": {"cell": {"a": 6.35, "b": 10.7, "c": 6.878, "beta": 107.79}, "sites": [["Rb", "4g", 0, 0.172, 0], ["Sr", "4h", 0, 0.337, 0.5], ["U", "2c", 0, 0, 0.5], ["O", "4i", 0.2177, 0, 0.3248], ["O", "8j", 0.1952, 0.1459, 0.6696]], "relaxed_in": "r²SCAN", "starting_structure": "a calculated one from the Alexandria database"}, "ground_state": {"method": "r²SCAN", "program": "dft", "energy_above_hull_meV_per_atom": 13, "magnetic_order": "none"}, "notes_on_the_results": {"notes": ["Without the coupling, neither edge is a threefold level that lies clear of the other bands, so no split-off energy is given."]}, "run_times": {"this_property": ["r²SCAN+SOC single point with band energies (11 atoms, 45 k-points, with a search for the band edges over many further k-points): 34 s on 16 vCPUs (Intel Xeon)."]}}